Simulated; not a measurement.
{"material": "amorphous Hf₅₄Zr₂₀Y₁₅Si₁₁ oxynitride with 35% N", "nominal_atomic_percent": {"Hf": 20.47, "N": 21.73, "O": 40.36, "Si": 4.17, "Y": 5.69, "Zr": 7.58}, "how_its_cells_were_made": "The learned potential PET-MAD-S 1.6 cooled 6 melts of about 100 atoms (starting temperature 4200 to 4500 K) at 93 to 99 K/ps, with its pressure corrected to DFT's, to 45% of their starting temperature, and then to 300 K in a few ps. VASP, in r²SCAN+rVV10 without spin, then relaxed each glass's atoms and volume at 0 K. Springs kept the hot anions from pairing. So fast a quench leaves more disorder than a real glass has, and the composition may really crystallise or unmix.", "cell": "Number 4 of 6. One cell's values scatter about the glass's.", "atoms_in_the_cell": {"Hf": 21, "N": 22, "O": 42, "Si": 5, "Y": 6, "Zr": 7}, "structure": {"method": "A learned potential's quench, last relaxed in r²SCAN+rVV10 by our DFT code.", "cubic_cell_side_angstrom": 10.933, "positions_angstrom": {"Hf": [[6.89, 5.0, 8.97], [7.46, 1.39, 2.67], [9.47, 6.63, 2.35], [0.9, 3.78, 0.23], [6.98, 9.1, 4.12], [3.42, 8.3, 8.07], [2.94, 5.65, 9.96], [1.77, 2.98, 6.31], [2.44, 8.01, 0.7], [6.34, 8.16, 7.18], [5.78, 2.13, 8.74], [4.55, 5.25, 6.77], [2.35, 5.32, 2.83], [1.82, 10.45, 5.97], [2.62, 1.02, 9.29], [1.07, 6.47, 7.66], [8.34, 0.46, 8.2], [3.91, 8.0, 4.39], [9.99, 0.5, 4.71], [0.72, 9.4, 9.31], [4.65, 2.94, 4.4]], "N": [[7.79, 8.0, 2.56], [5.28, 8.62, 8.7], [7.77, 2.96, 8.07], [9.2, 1.16, 6.45], [8.92, 4.38, 5.7], [6.55, 6.1, 7.28], [10.78, 8.25, 2.78], [0.72, 9.44, 0.43], [3.09, 6.08, 7.94], [10.08, 4.9, 1.15], [1.79, 7.54, 9.57], [3.35, 3.92, 5.64], [3.89, 4.05, 2.81], [10.44, 7.94, 8.45], [0.07, 0.28, 2.48], [1.11, 1.36, 4.97], [0.47, 4.54, 6.71], [1.04, 3.27, 2.32], [8.92, 5.24, 9.21], [1.71, 5.98, 0.9], [10.89, 5.54, 3.87], [10.77, 9.64, 5.51]], "O": [[8.2, 5.15, 2.94], [4.11, 7.05, 10.81], [6.34, 1.18, 6.88], [9.0, 2.23, 3.94], [6.44, 1.76, 4.35], [8.95, 2.06, 1.36], [5.99, 0.31, 1.66], [2.89, 9.86, 9.52], [0.86, 4.95, 9.36], [5.99, 4.12, 5.37], [4.0, 1.11, 5.43], [3.7, 1.05, 2.56], [8.23, 10.62, 3.82], [2.27, 9.31, 4.24], [5.74, 7.19, 3.93], [9.09, 7.58, 0.5], [4.32, 1.37, 10.34], [1.35, 1.52, 0.0], [3.88, 9.67, 1.15], [3.5, 7.24, 2.44], [5.96, 9.86, 5.88], [6.61, 5.74, 0.01], [6.7, 8.84, 0.34], [10.44, 6.82, 6.01], [9.9, 10.9, 9.44], [1.73, 8.19, 6.69], [1.29, 10.87, 7.89], [6.89, 0.59, 9.56], [2.95, 3.8, 10.76], [5.01, 9.65, 3.47], [7.99, 9.49, 7.72], [4.52, 7.42, 6.26], [4.37, 0.7, 8.03], [9.13, 10.05, 1.17], [10.24, 2.76, 10.08], [2.42, 6.58, 4.55], [3.65, 9.85, 6.57], [6.31, 3.28, 10.35], [6.55, 3.05, 2.1], [5.02, 4.03, 8.28], [2.14, 2.52, 8.13], [7.93, 7.94, 5.5]], "Si": [[10.37, 5.19, 5.52], [4.9, 0.18, 6.48], [8.11, 8.74, 1.08], [10.73, 9.64, 1.83], [4.59, 10.63, 2.24]], "Y": [[7.27, 5.79, 4.94], [4.67, 2.88, 0.96], [7.93, 4.06, 0.7], [10.5, 6.51, 10.29], [5.68, 7.05, 1.46], [5.26, 10.16, 10.23]], "Zr": [[9.72, 3.75, 8.27], [9.54, 8.57, 6.77], [10.07, 3.8, 2.98], [10.29, 0.97, 0.24], [1.67, 1.42, 2.93], [7.75, 2.56, 5.84], [0.78, 7.85, 4.53]]}}, "density": {"method": "The volume that VASP's r²SCAN+rVV10 gave after the learned potential's quench.", "known_error": "It was 4% from the measured density (root mean square) in 45 oxide glasses and dense films.", "g_per_cm3": 7.68}, "thermal_conductivity": {"method": "Calculated by the harmonic theory of Allen and Feldman, in r²SCAN+rVV10 without spin, by our plane-wave PAW DFT code. That relaxed the cell's atoms again at its volume, to 0.003 eV/Å, and found its force constants by perturbation theory, at 500 eV and Γ. They were interpolated to 4×4×4 wavevectors, with the long-ranged forces of the Born charges. A mode's diffusivity sums its couplings to the others by the heat flux, and we gave that sum's delta function a Gaussian's standard deviation of 1.1 meV, which is four spacings of the lower half of the modes. The modes have Bose–Einstein statistics, and the structure is frozen at every temperature. Anharmonicity, the long free paths of sound waves, any electrons' heat and a film's interfaces are left out.", "known_error": "It usually reads low, and it failed its check on films. For about 55 bulk oxide glasses at room temperature, it gave a median 0.8 of the measured value, and 0.65 to 1.1 for eight in ten. About a quarter of those were measured as diffusivities, which we multiplied by our own heat capacities. For 19 oxide and nitride films the median was 0.8 too, but that range was 0.5 to 1.6, and it predicted the changes between one laboratory's films no better than assuming none. In–Zn and In–Ga–Zn oxides read 0.45 to 0.75, and no oxide of Hf or Zr could be checked. Other temperatures are nearly unchecked, and the cold values can be much lower still, as Si₃N₄'s was at 100 K.", "cautions": ["Some of these results are doubtful; see the notes after them."], "at_300_k_w_per_m_k": 0.838, "along_x_y_and_z_at_300_k_w_per_m_k": [0.852, 0.858, 0.804], "by_temperature_w_per_m_k": {"100 K": 0.418, "150 K": 0.574, "200 K": 0.691, "250 K": 0.777, "300 K": 0.838, "400 K": 0.915, "500 K": 0.958, "600 K": 0.984}, "notes_on_the_results": {"cautions": ["In this cell, some interpolated modes away from Γ are imaginary, and are left out."]}}, "dielectric_response": {"method": "Perturbation theory in r²SCAN+rVV10 by our DFT code, on a shifted 2×2×2 mesh, with the ions' part from the harmonic modes at Γ. One soft mode can dominate that part in a cell.", "known_error": "These weren't themselves checked against measurements. In 356 oxide cells both constants were a median 2% above those of a method in VASP, whose static constant erred by about 25% against measured oxides. That one was 1.6 to 1.8 times too high for five of nine films with much La or Zr, and only 0.4 to 0.6 of the four highest measured constants, those of Nb₂O₅, SrTa₂O₆, LaLuO₃ and a bismuth borate.", "electronic_dielectric_constant": 5.24, "static_dielectric_constant": 22.6, "mean_born_charges_e": {"Hf": 4.77, "N": -3.1, "O": -2.56, "Si": 3.67, "Y": 4.03, "Zr": 4.7}}, "run_times": ["r²SCAN+rVV10 relaxation, perturbation theory with a field and Allen–Feldman sums in our DFT code (103 atoms): 979 s on 16 vCPUs (AMD EPYC)."]}